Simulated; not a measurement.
{"material": "A free film of tetragonal (P4₂/nmc) ZrO2 with (100) faces, 5 layers of cations thick, at its crystal's own lattice, bare", "series": ["A free film of tetragonal (P4₂/nmc) ZrO2 with (100) faces, at its crystal's own lattice, bare. What changes is the thickness.", "A free film of a compound in the phase tetragonal (P4₂/nmc) with (100) faces, 5 layers of cations thick, at its crystal's own lattice, bare. What changes is the compound.", "A free film of ZrO2 with faces that come from the fluorite cube's {110}, 5 layers of cations thick, at its crystal's own lattice, bare. What changes is the phase and its face."], "method": "Plane-wave PAW DFT in VASP 6.6.1, with static nuclei and a 600 eV cutoff, on a neutral periodic film of Zr10O20 with 14 Å of vacuum and a dipole correction. It was cut from the crystal's r²SCAN+rVV10 structure (indexed on a cell of 3.595, 3.595 and 5.204 Å at 90.0°, 90.0° and 90.0°), with a face of 5.204 × 7.189 Å at 90.0°. Energies are on a 2×1 k-mesh that is shifted off Γ. Levels are on a 2×2 one with Γ, which can miss a band's edge, and so are HSE06's energies, as differences from r²SCAN+rVV10's. One-shot HSE06 is HSE06's energy and levels on r²SCAN+rVV10's orbitals, without self-consistency. There is no vibrational energy, substrate or electrode. The learned potential PET-MAD, with an electrostatic term of ours, relaxed 205 arrangements of a face on 1 cut between the layers of cations, with the inside held, and then 10 whole films. It also relaxed 8 starts made from the forms that like films take at another thickness or strain, in a smaller cell or in a like compound. With steps from PET-MAD, r²SCAN+rVV10 relaxed 2 structures, and this is the lowest that keeps the phase. The others ended -0.54 eV from it. No larger cell was searched, and no other phase unless this film or a like one fell into it. Every atom was free, with no symmetry. The other functionals' values are single points on that structure and on its crystal's. By our own marks, a film keeps its phase if at most a twentieth of its middle layers' bonds break, as few are new, and as vectors they lie within 0.3 Å of the crystal's on average, and keep 40% of the differences between their lengths. A bond that moves by over 1.2 Å counts as broken.", "known_errors": ["r²SCAN+rVV10's bare surface energies, as means over Wulff shapes, against 17 measured on oxides, nearly all by calorimetry on powders: 28% off on average (our mark is 25%), and 7 are too large in size; the changes between them are 79% off (mark 50%), and 37 of 49 go the right way. This missed our marks. The measurements disagree too: monoclinic ZrO2 has 3.45 J/m² by its heat of solution (Radha et al., 2009), and 1.93 by that of adsorbing water (Drazin and Castro, 2015).", "r²SCAN+rVV10's shifts of the outer atoms, against 18 from diffraction on TiO2, Al2O3, MgO and ZnO: 64% off on average (our mark is 40%), and 12 are too large in size; 16 of 18 have the right sign. This missed our marks.", "The crystals' ionisation energies in HSE06, one-shot or self-consistent, against 9 from photoemission on oxides and GaN: 7% off on average (our mark is 10%), and 3 are too large in size; the changes between them are 71% off (mark 50%), and 24 of 27 go the right way. This missed our marks.", "A search with twice the effort, from another seed, found a lower form, by over 0.02 J/m², in 0 of 40 bare films that keep their phase. The largest gain was 0.00 J/m², or 0% of their mean surface energy.", "The records give the forms so found, but a film with no such start may have missed as much.", "In PBEsol, Quantum ESPRESSO's energies for each area differ from VASP's by 1.1% on average, in 82 of our bare films.", "On average over the 319 of our bare ZrO2 films that had both, one-shot HSE06 differs from self-consistent HSE06 by 0.2% in the energy for each area, +0.05 eV (+0.6%) in the ionisation energy and +0.12 eV (+2.4%) in the gap."], "doubts": ["Some of these results are doubtful; see the notes after them."], "thickness_at_the_crystal's_density_nm": 0.9, "r²SCAN+rVV10_phase": "Of the 48 bonds that its middle has as cut, it has broken 2, and it has made 0 new. As vectors they lie 0.24 Å from the crystal's, and have 87% of the differences between their lengths. The coordination there is 6.0. So it keeps its phase. It is only metastable, as another film that was found lies 0.54 eV a cell (54 meV per cation) lower in r²SCAN+rVV10, at the same lattice. Of the 48 bonds that that one's middle has as cut, it has broken 2, and it has made 0 new. As vectors they lie 0.41 Å from the crystal's, and have 57% of the differences between their lengths. The coordination there is 7.4. So it has left its phase, as it was cut. Of the compound's crystals that we calculated, each turned and strained to fit, the nearest to its middle is cubic P-43m (the rhombohedral R3m phase before any strain), with the atoms a root-mean-square 0.25 Å off, and the next is tetragonal (P4₂/nmc), at 0.30 Å. That is no close fit.", "energies": {"about": "The film's energy over that of its crystal, for the area of its two faces, so it's their mean.", "surface_energy_J_per_m2": {"r²SCAN+rVV10": 1.849, "r²SCAN": 1.619, "PBEsol": 1.514, "LDA": 1.741, "one-shot HSE06": 1.527, "HSE06": 1.524, "spread_as_percent_of_the_main_value": 18}, "the_compound's_usual_phase": "monoclinic (P2₁/c)", "the_film's_energy_over_that_phase's_crystal_meV_per_cation": {"r²SCAN+rVV10": 924.5, "r²SCAN": 835.7, "PBEsol": 785.8, "LDA": 867.7, "one-shot HSE06": 809.9, "HSE06": 807.3}, "its_own_crystal's_part_of_that_meV_per_cation": {"r²SCAN+rVV10": 60.9, "r²SCAN": 79.8, "PBEsol": 78.7, "LDA": 54.7, "one-shot HSE06": 96.6, "HSE06": 95.3}}, "r²SCAN+rVV10_stress": {"about": "The film's stress beyond its crystal's, as the mean of its two faces. It's positive where a face would shrink, and x is along the cell's first axis.", "surface_stress_N_per_m": {"xx": -0.22, "yy": 6.49, "xy": -0.03}}, "levels_eV": {"the_top's_vacuum_over_the_bottom's": {"r²SCAN+rVV10": 0.0, "r²SCAN": 0.0, "PBEsol": 0.0, "LDA": 0.0, "HSE06": 0.0}, "about_the_edges": "Against the vacuum beside each face. The film's own edges are its last filled and first empty levels, wherever in the film they lie. The crystal's edges are those of the bulk, placed by the mean potential at the middle layers' cations, so they leave out surface states and confinement.", "the_film's_own_edges": {"r²SCAN+rVV10": {"top": {"ionisation_energy": 5.45, "electron_affinity": 1.86}, "bottom": {"ionisation_energy": 5.45, "electron_affinity": 1.86}, "gap": 3.59}, "one-shot HSE06": {"top": {"ionisation_energy": 6.19, "electron_affinity": 1.46}, "bottom": {"ionisation_energy": 6.19, "electron_affinity": 1.46}, "gap": 4.74}, "HSE06": {"top": {"ionisation_energy": 6.11, "electron_affinity": 1.5}, "bottom": {"ionisation_energy": 6.11, "electron_affinity": 1.5}, "gap": 4.61}}, "the_crystal's_edges": {"r²SCAN+rVV10": {"top": {"ionisation_energy": 6.06, "electron_affinity": 1.48}, "bottom": {"ionisation_energy": 6.06, "electron_affinity": 1.48}, "gap": 4.58}, "one-shot HSE06": {"top": {"ionisation_energy": 6.78, "electron_affinity": 0.99}, "bottom": {"ionisation_energy": 6.78, "electron_affinity": 0.99}, "gap": 5.79}, "HSE06": {"top": {"ionisation_energy": 6.71, "electron_affinity": 1.02}, "bottom": {"ionisation_energy": 6.71, "electron_affinity": 1.02}, "gap": 5.69}}}, "r²SCAN+rVV10_structure": {"about": "Coordinations are Hoppe's effective ones, with their weighted bond lengths. An anion's charge is Bader's, with its hydrogens'. A face's anions are those down to 1.2 Å under its outer layer of cations.", "space_group_within_0.05_A": "Pma2", "its_cut_leaves_two_like_faces": true, "the_crystal": {"coordination": 6.7, "bond_A": 2.156, "bader_charge_e": 2.69, "anions": ["8 O on 4 cations at 2.23 Å, -1.34 e"]}, "layers_of_cations_from_the_top": {"coordination": [5.7, 7.0, 6.0, 7.0, 5.7], "bond_A": [2.124, 2.176, 2.126, 2.176, 2.124], "bader_charge_e": [2.62, 2.68, 2.66, 2.68, 2.62]}, "spacings_between_them_A": [1.362, 2.008, 2.008, 1.362], "their_changes_from_the_crystal's_percent": [-24.2, 11.7, 11.7, -24.2], "each_face's_anions_and_any_foreign_ones_inside": {"top": ["4 O on 3 cations at 2.17 Å, -1.32 e"], "bottom": ["4 O on 3 cations at 2.17 Å, -1.32 e"]}, "cell_A": [[5.204, 0.0, 0.0], [0.0, 7.189, 0.0], [0.0, 0.0, 21.4]], "fractional_positions": {"O": "0.2319 0.2494 0.6725; 0.7056 0.2496 0.6705; 0.2336 0.7493 0.6694; 0.7095 0.7497 0.6665; 0.1901 0.0064 0.5849; 0.1902 0.4923 0.5849; 0.6952 0.4971 0.5843; 0.6951 0.0022 0.5843; 0.3182 0.7493 0.5077; 0.8145 0.2497 0.5008; 0.8144 0.7498 0.4991; 0.3183 0.2493 0.4923; 0.6952 0.5022 0.4157; 0.6952 0.9971 0.4156; 0.1902 0.9923 0.4151; 0.1902 0.5064 0.4151; 0.7095 0.2499 0.3335; 0.2336 0.2492 0.3306; 0.7055 0.7494 0.3295; 0.2319 0.7494 0.3275", "Zr": "0.4514 0.5011 0.6575; 0.4515 0.9976 0.6575; 0.9546 0.2495 0.5974; 0.9641 0.7495 0.5903; 0.4939 0.4993 0.5000; 0.4940 0.9993 0.5000; 0.9641 0.2495 0.4097; 0.9546 0.7494 0.4026; 0.4517 0.4975 0.3425; 0.4512 0.0010 0.3425"}}, "notes_on_the_results": {"doubts": ["Any faces with which it leaves its phase are passed over, so its faces needn't be those that it has at other thicknesses.", "No barrier towards the lower film was calculated, so this one may only rest on a shoulder on the way there."]}, "run_times": ["a crystal's r²SCAN+rVV10 relaxation in VASP, with steps from PET-MAD, 10 runs (12 to 24 atoms): 274 to 1,537 s each on 16 vCPUs (AMD EPYC, Intel Xeon).", "a search of the faces with the learned potential PET-MAD, 2 runs (30 atoms): 107 to 375 s each on 16 vCPUs (Intel Xeon).", "a film's r²SCAN+rVV10 relaxation in VASP, with steps from PET-MAD, 2 runs (30 atoms): 538 to 577 s each on 16 vCPUs (Intel Xeon).", "relaxations with the learned potential PET-MAD, 2 runs (30 atoms): 56 to 57 s each on 8 vCPUs (AMD EPYC).", "a film's single points in VASP, in r²SCAN+rVV10, r²SCAN, PBEsol and the LDA, with Bader's charges by critic2 (30 atoms): 312 s on 16 vCPUs (Intel Xeon).", "a film's one-shot HSE06 single point in VASP, after one in r²SCAN+rVV10 (30 atoms): 302 s on 16 vCPUs (AMD EPYC).", "a film's HSE06 single point in VASP, after one in r²SCAN+rVV10 (30 atoms): 2,334 s on 16 vCPUs (AMD EPYC).", "a crystal's single points in VASP, in r²SCAN+rVV10, r²SCAN, PBEsol and the LDA, with Bader's charges by critic2 (12 atoms): 193 s on 8 vCPUs (AMD EPYC).", "a crystal's one-shot HSE06 single point in VASP, after one in r²SCAN+rVV10, 3 runs (12 atoms): 183 to 250 s each on 8 vCPUs (AMD EPYC).", "a crystal's HSE06 single point in VASP, after one in r²SCAN+rVV10, 3 runs (12 atoms): 925 to 1,148 s each on 32 vCPUs (AMD EPYC).", "a crystal's single points in VASP, in r²SCAN+rVV10, r²SCAN, PBEsol and the LDA, with Bader's charges by critic2, 2 runs (12 atoms): 155 to 179 s each on 16 vCPUs (AMD EPYC).", "a crystal's r²SCAN+rVV10 relaxation in VASP, with steps from PET-MAD, 2 runs (12 atoms): 330 to 446 s each on 8 vCPUs (Intel Xeon)."]}